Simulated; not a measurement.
{"formula": "Cs2MgSn3Se8", "space_group": "P2_12_12_1", "property": "relaxed structure and ground state", "method": {"name": "optB86b-vdW", "program": "VASP 6.6.1", "in_general": "The crystal is relaxed with density functional theory in VASP, a plane-wave PAW code, using optB86b-vdW, a nonlocal van der Waals functional, with spin. DFT starts from a learned potential's guess (PET-MAD or PET-OMat) where that lies near the starting structure, and from the starting structure too where the guess goes far. A few collinear magnetic orders are tried wherever a moment survives, and the relaxation keeps the starting symmetry unless such an order lowers it. All this is at 0 K, for perfectly ordered crystals, without zero-point energy, spin–orbit coupling or a Hubbard U. VASP gives the energies, forces and stresses, and our own optimiser moves the atoms and the cell, with the stress corrected for the finite cutoff."}, "values": {"volume_Å3_per_atom": 33.11, "density_g_per_cm3": 4.58, "formation_energy_eV_per_atom": -0.755, "band_gap_eV": 1.07, "least_direct_gap_eV": 1.07, "magnetic_order": "none"}, "structure": {"cell": {"a": 7.918, "b": 12.6, "c": 18.582}, "sites": [["Cs", "4a", 0.2411, 0.1829, 0.156], ["Cs", "4a", 0.2473, 0.8778, 0.0512], ["Mg", "4a", 0.0166, 0.9979, 0.3459], ["Sn", "4a", 0.0027, 0.4817, 0.6518], ["Sn", "4a", 0.2307, 0.4258, 0.9843], ["Sn", "4a", 0.2412, 0.444, 0.3207], ["Se", "4a", 0.0139, 0.1198, 0.9535], ["Se", "4a", 0.0193, 0.1139, 0.7395], ["Se", "4a", 0.0308, 0.8787, 0.232], ["Se", "4a", 0.0399, 0.8706, 0.4557], ["Se", "4a", 0.2333, 0.6285, 0.1582], ["Se", "4a", 0.2363, 0.6265, 0.9525], ["Se", "4a", 0.2496, 0.8595, 0.8508], ["Se", "4a", 0.2522, 0.6449, 0.3534]], "relaxed_in": "optB86b-vdW", "starting_structure": "a measured one from the Crystallography Open Database", "before_relaxation": {"space_group": "P2_12_12_1", "cell": {"a": 7.905, "b": 12.766, "c": 18.474}, "sites": [["Cs", "4a", 0.2457, 0.1827, 0.1551], ["Cs", "4a", 0.2492, 0.8699, 0.0535], ["Mg", "4a", 0.0204, 0.9972, 0.3473], ["Sn", "4a", 0.0065, 0.482, 0.6519], ["Sn", "4a", 0.2327, 0.4298, 0.9848], ["Sn", "4a", 0.2371, 0.4483, 0.3198], ["Se", "4a", 0.0085, 0.1151, 0.9523], ["Se", "4a", 0.0126, 0.1069, 0.7389], ["Se", "4a", 0.027, 0.8819, 0.2333], ["Se", "4a", 0.0344, 0.8746, 0.458], ["Se", "4a", 0.2313, 0.6232, 0.1569], ["Se", "4a", 0.2395, 0.6228, 0.9497], ["Se", "4a", 0.2435, 0.8651, 0.8513], ["Se", "4a", 0.2442, 0.6418, 0.3559]]}}, "measured": ["Measured at an unlisted temperature: a = 7.905 Å, b = 12.766 Å and c = 18.474 Å (Morris et al., Chemistry of Materials, 2013; COD 4001811). The relaxed volume is 0.6% smaller. In the measured cell, the relaxed fractional coordinates put every atom within 0.11 Å of its measured place."], "notes_on_the_results": {"notes": ["Relaxed Cs₂MgSn₃Se₈: space group P2_12_12_1, 56 atoms in the primitive cell, 33.11 Å³ per atom, 4.58 g/cm³", "Neighbours: Cs1 has 11 Se at 3.66 to 4.47 Å, 1 Cs at 4.31 Å, 4 Sn at 4.42 to 4.69 Å and 2 Mg at 4.46 and 4.59 Å [1 more Se at 5.15 Å]. Cs2 has 9 Se at 3.66 to 4.05 Å. Mg has 4 Se (2 at 2.58 and 2 at 2.60 Å) [MgSe₄ tetrahedron, angles 96 to 118°]. Sn1, Sn2 and Sn3 have 4 Se at 2.51 to 2.62 Å [SnSe₄ tetrahedron, angles 96 to 119°]. Se1 and Se6 have 2 Sn at 2.59 to 2.62 Å (83 to 98° apart) and 3 Cs at 3.66 to 4.25 Å. Se2 has 2 Sn at 2.58 and 2.62 Å (96° apart) and 3 Cs (1 at 3.90, 1 at 3.96 and 1 at 4.47 Å). Se3 has 1 Sn at 2.51 Å, 1 Mg at 2.60 Å and 3 Cs (1 at 3.77, 1 at 3.88 and 1 at 4.41 Å). Se4 has 1 Sn at 2.51 Å, 1 Mg at 2.60 Å and 3 Cs (1 at 3.85, 1 at 4.00 and 1 at 4.16 Å). Se5 has 1 Sn at 2.51 Å, 1 Mg at 2.58 Å and 1 Cs at 3.72 Å. Se7 has 1 Sn at 2.52 Å, 1 Mg at 2.58 Å and 2 Cs at 3.66 and 3.73 Å. Se8 has 2 Sn at 2.59 and 2.60 Å (84° apart) and 2 Cs at 3.94 and 4.04 Å. The shortest Sn–Sn distance is 3.46 Å and Mg–Sn 3.77 Å.", "Formation energy: −0.755 eV per atom, from bcc Cs (space group Im-3m), hcp Mg (space group P6_3/mmc), white Sn (space group I4_1/amd; optB86b-vdW puts this form 23 meV per atom lower than grey Sn) and trigonal Se (space group P3_121).", "Magnetism: no moments survive from a start with parallel spins.", "Band gap (optB86b-vdW): 1.07 eV, direct, at Γ."]}, "run_times": {"this_calculation": ["The learned potential PET-MAD, first guess at the structure, which DFT may not use (56 atoms): 27 s on 4 vCPUs (AMD EPYC).", "VASP, optB86b-vdW single point, 2 runs (56 atoms): 17 min (4 k-points, spin-polarised, light settings) and 22 min (12 k-points) on 32 vCPUs (AMD EPYC).", "The learned potential PET-OMat, finite-difference Hessian to precondition DFT's relaxation (56 atoms): 22 s on 4 vCPUs (AMD EPYC).", "VASP, optB86b-vdW relaxation (56 atoms, 4 k-points, 7 steps): 50 min on 32 vCPUs (AMD EPYC).", "VASP, optB86b-vdW single point with band energies (56 atoms, 6 k-points, bands at 31 k-points): 56 min on 32 vCPUs (AMD EPYC).", "Together these used 77 vCPU-hours."]}}